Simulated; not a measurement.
{"formula": "BaAgAuBi2", "space_group": "P2_1/m", "property": "plasma frequency and Fermi velocity", "method": {"name": "r²SCAN+rVV10", "program": "The DFT code and BoltzTraP2 26.3.1", "known_error": "In our tests on 28 metals, its plasma frequencies missed the measured ones by 13% in the median and were mostly too high, most of all in the magnets Fe and FeSn, at 1.7 and 2.6 times the measured."}, "notes": ["BoltzTraP2 interpolated the bands from 1460 irreducible k-points. The sums over the Fermi surface are at 300 K, without spin–orbit coupling. The plasma frequency is Drude's, unscreened. All electrons are taken to have one mean free path λ, which isn't calculated. Correlations that make electrons heavier are left out."], "structure": {"cell": {"a": 5.081, "b": 4.876, "c": 11.518, "beta": 91.23}, "sites": [["Ba", "2e", 0.2286, 0.25, 0.2391], ["Ag", "2e", 0.2506, 0.25, 0.6365], ["Au", "2e", 0.8275, 0.25, 0.0016], ["Bi", "2e", 0.3186, 0.25, 0.8788], ["Bi", "2e", 0.7475, 0.25, 0.5031]], "relaxed_in": "r²SCAN+rVV10", "starting_structure": "a calculated one, made by putting other elements into a structure from the Materials Project or the Crystallography Open Database and relaxing it with the learned potential PET-OMat"}, "values": {"plasma_frequency_eV": 3.93, "rms_fermi_velocity_1e5_m_per_s": 7.07, "resistivity_times_mean_free_path_1e-16_ohm_m2": 24.6, "lowest_plasma_frequency_eV": 2.19, "highest_plasma_frequency_eV": 4.57, "resistivity_times_mean_free_path_along_best_axis_1e-16_ohm_m2": 18.5, "resistivity_times_mean_free_path_along_worst_axis_1e-16_ohm_m2": 55.5}, "ground_state": {"method": "r²SCAN+rVV10", "program": "dft", "energy_above_hull_meV_per_atom": 52, "magnetic_order": "none"}, "notes_on_the_results": {"notes": ["The plasma frequency is 4.57 eV along a, 4.55 along b and 2.19 normal to the ab plane, with a root mean square of 3.93. On their own k-mesh, these sums have 0.34 states per eV and atom at the Fermi level.", "The resistivity times λ is 18.5 × 10⁻¹⁶ Ω m² along b, 20.1 at 2° from a and 55.5 at 2° from the normal to the ab plane, with a harmonic mean of 24.6."]}, "run_times": {"this_property": ["r²SCAN+rVV10 single point with band energies, 8 runs (10 atoms, 168 k-points): from 16 s (bands at 76 k-points) to 38 s (bands at 320 k-points) on 16 vCPUs (AMD EPYC), summing to 4.1 min.", "BoltzTraP2, band interpolation and Boltzmann transport, 4 runs (10 atoms, 5 bands): from 4 s (76 irreducible k-points) to 11 s (1,460 irreducible k-points) on 4 vCPUs (Intel Xeon), summing to 24 s.", "Together these used 67 vCPU-minutes."]}}